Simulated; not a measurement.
{"formula": "Sc2Pd3Cu2", "space_group": "C2/m", "property": "Bader charges", "method": {"name": "r²SCAN, with Bader's analysis of the density", "program": "our DFT code", "known_error": "In our tests on over 100 crystals, our DFT code's and VASP's mean charges of an element differed by 0.01 e in the median, and by about 0.3 e at most, in perchlorates, where our DFT code's match a calculation with all the electrons."}, "notes": ["Sites are numbered by element in the order of the structure's list, and are given only where an element's atoms differ by 0.05 e or more.", "A Bader charge is not an oxidation state: in a salt it's usually smaller, and in an alloy it also counts how the atoms share the space.", "Our own script averages the atoms' charges, and gives any maximum of the density on a bond between two like atoms of a non-metal or metalloid to those atoms.", "Electrons between the atoms, as in an electride, count as an atom's unless the density has a maximum there."], "structure": {"cell": {"a": 9.005, "b": 3.957, "c": 6.075, "beta": 94.55}, "sites": [["Sc", "4i", 0.4122, 0, 0.2665], ["Pd", "2a", 0, 0, 0], ["Pd", "4i", 0.2908, 0, 0.8296], ["Cu", "4i", 0.1297, 0, 0.4225]], "relaxed_in": "r²SCAN", "starting_structure": "a calculated one from the Alexandria database"}, "values": {"mean_charges_e": {"Sc": 1.59, "Pd": -0.75, "Cu": -0.46}, "charges_of_unlike_sites_e": {"Pd1": -0.66, "Pd2": -0.8}, "mean_basin_volumes_Å3": {"Sc": 10.3, "Pd": 18.7, "Cu": 15.6}}, "ground_state": {"method": "r²SCAN", "program": "our DFT code", "energy_above_hull_meV_per_atom": 72, "magnetic_order": "none"}, "run_times": {"this_property": ["Our DFT code, r²SCAN single point with Bader charges (7 atoms, 864 k-points): 12 s on 16 vCPUs (AMD EPYC)."]}}